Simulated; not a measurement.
{"formula": "SiTeS", "space_group": "P2_1/c", "property": "Raman spectrum", "method": {"name": "harmonic modes at Γ, from force constants by displacements in r²SCAN+rVV10, and Born charges and Raman tensors by perturbation theory in r²SCAN, with Placzek's formula for a powder's areas at 532 nm and 300 K, off resonance", "program": "The DFT code, with our own scripts for the modes, their symmetries and their areas", "known_error": "In our tests on 40 insulators, half of 110 measured Raman lines were met within 1.4%, and nine in ten within 7%; the line of largest area was the one that is measured strongest in 8 of 10 crystals (whose spectra we took from memory), and no efficiency was set against a measured one."}, "notes": ["Strongest means of largest area. Widths aren't calculated, and a narrow line may stand taller.", "Only a few kinds of bond are examined in naming a mode's motion, so it may also stretch others.", "The values leave out spin–orbit coupling.", "The remaining notes are on the crystal's structure and ground state.", "The gap in r²SCAN+rVV10 is typically 20 to 30% too narrow, by our tests."], "caution": "Some of these results are doubtful; see the notes after them.", "values": {"lines_allowed_by_symmetry": 18, "strongest_line_cm-1": 101, "strongest_line_percent_of_area": 21, "strongest_line_efficiency_1e-9_per_cm_per_sr": 1500, "total_efficiency_1e-9_per_cm_per_sr": 7100, "lines": [{"frequency_cm-1": 43, "symmetry": "Ag", "area_percent_of_strongest": null, "kinetic_energy_and_motion": "Te 90%"}, {"frequency_cm-1": 49, "symmetry": "Bg", "area_percent_of_strongest": null, "kinetic_energy_and_motion": "Te 87%"}, {"frequency_cm-1": 71, "symmetry": "Ag", "area_percent_of_strongest": 86, "kinetic_energy_and_motion": "Te 79%"}, {"frequency_cm-1": 87, "symmetry": "Bg", "area_percent_of_strongest": 47, "kinetic_energy_and_motion": "Te 66%, S 23%"}, {"frequency_cm-1": 101, "symmetry": "Ag", "area_percent_of_strongest": 100, "kinetic_energy_and_motion": "S 54%, Te 43%; turns Si₂S₂ groups"}, {"frequency_cm-1": 119, "symmetry": "Bg", "area_percent_of_strongest": 9, "kinetic_energy_and_motion": "S 68%, Te 29%; turns Si₂S₂ groups"}, {"frequency_cm-1": 120, "symmetry": "Ag", "area_percent_of_strongest": 97, "kinetic_energy_and_motion": "Te 49%, S 44%"}, {"frequency_cm-1": 137, "symmetry": "Bg", "area_percent_of_strongest": 12, "kinetic_energy_and_motion": "Te 86%"}, {"frequency_cm-1": 164, "symmetry": "Bg", "area_percent_of_strongest": 2, "kinetic_energy_and_motion": "S 45%, Si 35%, Te 19%; turns Si₂S₂ groups"}, {"frequency_cm-1": 165, "symmetry": "Ag", "area_percent_of_strongest": 21, "kinetic_energy_and_motion": "S 44%, Si 36%, Te 20%; turns Si₂S₂ groups"}, {"frequency_cm-1": 323, "symmetry": "Ag", "area_percent_of_strongest": 9, "kinetic_energy_and_motion": "Si 85%; turns Si₂S₂ groups"}, {"frequency_cm-1": 341, "symmetry": "Bg", "area_percent_of_strongest": 2, "kinetic_energy_and_motion": "S 60%, Si 36%; bends Si₂S₂ groups"}, {"frequency_cm-1": 344, "symmetry": "Ag", "area_percent_of_strongest": 76, "kinetic_energy_and_motion": "S 62%, Si 33%; bends Si₂S₂ groups"}, {"frequency_cm-1": 387, "symmetry": "Bg", "area_percent_of_strongest": 7, "kinetic_energy_and_motion": "Si 91%; turns Si₂S₂ groups"}, {"frequency_cm-1": 430, "symmetry": "Ag", "area_percent_of_strongest": 8, "kinetic_energy_and_motion": "Si 57%, S 43%; stretches Si–S antisymmetrically"}, {"frequency_cm-1": 432, "symmetry": "Bg", "area_percent_of_strongest": "<1", "kinetic_energy_and_motion": "Si 58%, S 42%; stretches Si–S antisymmetrically"}, {"frequency_cm-1": 522, "symmetry": "Bg", "area_percent_of_strongest": "<1", "kinetic_energy_and_motion": "Si 61%, S 38%; stretches Si–S symmetrically"}, {"frequency_cm-1": 532, "symmetry": "Ag", "area_percent_of_strongest": 5, "kinetic_energy_and_motion": "Si 63%, S 36%; stretches Si–S symmetrically"}], "optical_modes_by_where_symmetry_allows_them": {"Raman": "9Ag + 9Bg", "infrared": "8Au + 7Bu"}, "mean_electronic_permittivity": 5.71}, "structure": {"cell": {"a": 7.453, "b": 7.688, "c": 6.668, "beta": 113.81}, "sites": [["Si", "4e", 0.1302, 0.1245, 0.1346], ["Te", "4e", 0.2853, 0.1142, 0.5475], ["S", "4e", 0.1845, 0.6217, 0.5176]], "relaxed_in": "r²SCAN+rVV10", "starting_structure": "a calculated one, made by putting other elements into a structure from the Materials Project or the Crystallography Open Database and relaxing it with the learned potential PET-OMat"}, "ground_state": {"method": "r²SCAN+rVV10", "program": "dft", "energy_above_hull_meV_per_atom": 28, "magnetic_order": "none"}, "notes_on_the_results": {"notes": ["Its lines under 50 cm⁻¹ aren't counted among the strongest, in the shares or in the efficiencies. They lie close to the laser's own line, and their areas go nearly as the inverse square of an unsure frequency. As calculated, and in percent of the strongest line above 50 cm⁻¹, those areas are 46 at 43 and 24 at 49 cm⁻¹.", "The line at 120 cm⁻¹ is 97% as strong as the strongest, so a small error could make them change places.", "In the vibration at 101 cm⁻¹, with the largest move of an atom taken as 0.1 Å, the first-order changes of length include +0.01 to +0.02 Å for Si–Te (2.50 to 2.52 Å long).", "With a least direct gap of only 2.23 eV in r²SCAN+rVV10, the Raman strengths are rough, and in our test a gap of 1.2 eV gave ZnO the wrong strongest line. They grow fast as a gap narrows, so any error in the gap shows in them, and a laser of 2.33 eV that is near the real gap, or above it, gives other strengths, by resonance.", "In its harmonic spectrum, by frozen waves, a mode at Γ or on the zone's boundary is too soft, beside the calculation's noise, to be sure of its frequency or that it's real.", "The remaining notes are on the crystal's structure and ground state.", "The crystal's relaxation moved far from the starting structure."]}, "run_times": {"this_property": ["r²SCAN+rVV10 finite-difference Γ-point phonons with their ground state (12 atoms, 48 k-points): 6 s on one H100 GPU.", "r²SCAN DFPT permittivity and Born charges with their ground state (12 atoms, 48 k-points, further k-points of its own for the field's response): 4 s on one H100 GPU.", "r²SCAN DFPT Raman tensors and χ⁽²⁾ with their ground state (12 atoms, 36 k-points, 5×5×5 k-mesh for the density and further k-points of its own for the field's response): 2.2 min on 16 vCPUs (AMD EPYC).", "Together these used 35 vCPU-minutes and 10 s of an H100."]}}